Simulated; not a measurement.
{"formula": "Sr3Pt2Ga4", "space_group": "C2/m", "property": "plasma frequency and Fermi velocity", "method": {"name": "r²SCAN", "program": "The DFT code and BoltzTraP2 26.3.1", "known_error": "In our tests on 28 metals, its plasma frequencies missed the measured ones by 13% in the median and were mostly too high, most of all in the magnets Fe and FeSn, at 1.7 and 2.6 times the measured."}, "notes": ["BoltzTraP2 interpolated the bands from 1876 irreducible k-points. The sums over the Fermi surface are at 300 K, without spin–orbit coupling. The plasma frequency is Drude's, unscreened. All electrons are taken to have one mean free path λ, which isn't calculated. Correlations that make electrons heavier are left out."], "structure": {"cell": {"a": 11.553, "b": 4.312, "c": 9.228, "beta": 109.12}, "sites": [["Sr", "2a", 0, 0, 0], ["Sr", "4i", 0.3917, 0, 0.3113], ["Pt", "4i", 0.3268, 0, 0.6955], ["Ga", "4i", 0.1477, 0, 0.427], ["Ga", "4i", 0.2708, 0, 0.9376]], "relaxed_in": "r²SCAN", "starting_structure": "a calculated one from the Alexandria database"}, "values": {"plasma_frequency_eV": 3.53, "rms_fermi_velocity_1e5_m_per_s": 4.74, "resistivity_times_mean_free_path_1e-16_ohm_m2": 20.6, "lowest_plasma_frequency_eV": 2.12, "highest_plasma_frequency_eV": 4.78, "resistivity_times_mean_free_path_along_best_axis_1e-16_ohm_m2": 11.7, "resistivity_times_mean_free_path_along_worst_axis_1e-16_ohm_m2": 47.4}, "ground_state": {"method": "r²SCAN", "program": "dft", "energy_above_hull_meV_per_atom": 38, "magnetic_order": "none"}, "notes_on_the_results": {"notes": ["The plasma frequency is 4.78 eV along b, 3.19 at 5° from c and 2.12 at 5° from the normal to the bc plane, with a root mean square of 3.53. On their own k-mesh, these sums have 0.51 states per eV and atom at the Fermi level.", "The resistivity times λ is 11.7 × 10⁻¹⁶ Ω m² along b, 25.3 at 2° from c and 47.4 at 2° from the normal to the bc plane, with a harmonic mean of 20.6."]}, "run_times": {"this_property": ["r²SCAN single point with band energies, 7 runs (9 atoms, 240 k-points): from 12 s (bands at 112 k-points) to 37 s (bands at 1,876 k-points) on 16 vCPUs (AMD EPYC), summing to 2.6 min.", "BoltzTraP2, band interpolation and Boltzmann transport, 4 runs (9 atoms, 6 bands): from 3 s (112 irreducible k-points) to 13 s (1,876 irreducible k-points) on 4 vCPUs, summing to 25 s.", "Together these used 43 vCPU-minutes."]}}